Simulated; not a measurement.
{"formula": "CdCr2Se4", "space_group": "Fd-3m", "property": "the gap and the moments in a hybrid functional", "method": {"name": "a hybrid functional, starting from the crystal as relaxed in r²SCAN", "program": "dft", "settings": {"hybrid": "r2SCAN0"}, "run_in": "r²SCAN0", "as_run": ["The DFT code calculated the crystal as relaxed in r²SCAN, with no atom moved and in its magnetic order, in r²SCAN0, which has 25% exact exchange at every range, with the rest of exchange and correlation from r²SCAN."], "in_general": "Bands and any moments are made self-consistent in the hybrid from the ground state's magnetic order, with atoms held and without spin–orbit coupling. The less a crystal screens, the more exact exchange it needs. In our tests against 125 nonmagnetic solids' measured gaps, HSE06 was mostly nearer where PBE0 gave under 5 eV, which averaged 0.5 too wide. PBE0 was nearer above. Beyond 6.5 eV both fell short. The DFT code gives the levels and the moments, and our own scripts find the band edges among them."}, "notes": ["The DFT code calculated the crystal as relaxed in r²SCAN, with no atom moved and in its magnetic order, in r²SCAN0, which has 25% exact exchange at every range, with the rest of exchange and correlation from r²SCAN."], "structure": {"origin_choice": 2, "cell": {"a": 10.81}, "sites": [["Cd", "8a", 0.125, 0.125, 0.125], ["Cr", "16d", 0.5, 0.5, 0.5], ["Se", "32e", 0.2646, 0.2646, 0.2646]], "relaxed_in": "r²SCAN", "starting_structure": "a measured one from the Crystallography Open Database"}, "values": {"band_gap_by_r²SCAN0_in_eV": 2.14}, "notes_on_the_results": {"notes": ["Band gap (r²SCAN0): 2.14 eV, indirect, from Γ to a point near k = (0.86, 0, 0). Both edges belong to the majority spin. The least direct gap within one spin is 2.68 eV, at Γ. r²SCAN's own gap is 0.88 eV, and its least direct gap within one spin is 1.08 eV. Here k is in the reciprocal axes of the conventional cell.", "Moments in r²SCAN0: Cr 3.07 (2.96 before) μB, with a net moment of 6.00 μB per formula unit."]}, "run_times": {"this_calculation": ["r²SCAN0 single point (14 atoms, 3×3×3 k-mesh, spin-polarised): 2.4 min on 16 vCPUs (Intel Xeon).", "r²SCAN0 single point with band energies (14 atoms, 3×3×3 k-mesh, bands at 4 k-points, spin-polarised): 3.5 min on 16 vCPUs (Intel Xeon).", "Together these used 94 vCPU-minutes."]}}